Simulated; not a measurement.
{"formula": "MgMn5Pd6", "space_group": "Cmmm", "property": "altermagnetism and spin splitting", "method": {"name": "r²SCAN", "program": "dft", "known_error": "Its classing of a given order agreed with a second analysis for all 137 antiferromagnets in our tests, so it is as sure as the calculated order and structure."}, "notes": ["The remaining notes are on the crystal's structure and ground state.", "r²SCAN can give a metal moments that are too large, or that the real one lacks, and can choose the wrong order.", "r²SCAN's large moments on Mn made several metals' volumes over 5% too large in our tests."], "structure": {"cell": {"a": 4.084, "b": 12.269, "c": 7.133}, "sites": [["Mg", "2a", 0, 0, 0], ["Mn", "2d", 0, 0, 0.5], ["Mn", "4i", 0, 0.329, 0], ["Mn", "4j", 0, 0.3342, 0.5], ["Pd", "4l", 0, 0.5, 0.2495], ["Pd", "8n", 0, 0.1674, 0.2518]], "relaxed_in": "r²SCAN", "starting_structure": "a calculated one from the Alexandria database"}, "values": {"is_altermagnet": false, "largest_spin_moment_within_a_sphere_μB": 4.14}, "ground_state": {"method": "r²SCAN", "program": "dft", "energy_above_hull_meV_per_atom": 15, "magnetic_order": "antiferromagnetic"}, "notes_on_the_results": {"notes": ["In the calculated order, spins are opposed in all of the Mn2–Mn2 pairs at 2.82 Å and in all of the Mn1–Mn3 pairs at 2.88 Å. An element's sites are numbered as they come in the structure. The real crystal's pattern can be another.", "It isn't an altermagnet, since a translation takes one spin's atoms to the other's, which makes the two spins' bands the same at every k-point. None of the orders that were searched is one.", "The remaining notes are on the crystal's structure and ground state.", "The crystal's relaxation began in space group P2/m with 12 atoms in the primitive cell, and ended within 0.03 Å of the higher symmetry of space group Cmmm."]}}